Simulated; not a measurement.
{"formula": "ScFeOs", "space_group": "Imma", "property": "optical response and colour of a metal", "method": {"name": "r²SCAN", "program": "dft", "known_error": "In our tests on 21 metals, its reflectance near 633 nm missed the measured one by 4 percentage points in the median, but by 19 to 28 in copper, TiN and AuAl₂, and in an earlier test by 38 in VN."}, "notes": ["The spectrum is that of independent particles, without local fields or spin–orbit coupling. The free electrons' damping isn't calculated, but taken as 0.1 eV. The transitions between bands are smeared by 0.1 eV, and their lifetimes, which would smooth peaks and dips, are left out.", "A reflectance is a flat surface's at normal incidence, and the colour is that of its mirror reflection in daylight. They and ε are means over polarisations. The film is free-standing and has that mean ε, and the sunlight is AM1.5G. The sphere is far smaller than the wavelength, and a value for a range is a mean over photon energy.", "These are the figures of the magnetic order that is given, and can change much with that order. The plasma energy and colour can be far off if the moments are false.", "The lowest plasmon is taken as the first energy at which ε₁ rises through zero with an ε₂ under 2, or under 5 if that zero is sharp. The strongest peak of energy loss can lie far higher. Over 8 eV ε₁ often grazes zero, so the plasmon can be many eV wide, and another zero could have counted. Its energy hasn't been tested against measurement.", "The remaining notes are on the crystal's structure and ground state.", "r²SCAN can give a metal moments that are too large, or that the real one lacks, and can choose the wrong order."], "values": {"unscreened_plasma_energy_of_free_electrons_eV": 4.15, "least_unscreened_plasma_energy_over_polarisations_eV": 3.51, "polarisation_of_plasmon_and_onset": "along b", "lowest_plasmon_eV": 18.45, "interband_onset_eV": null, "reflectance_percent": {"450 nm": 55, "550 nm": 57, "633 nm": 60, "650 nm": 61}, "permittivity_at_633_nm": {"ε1": -2.8, "ε2": 26}, "interband_ε2": {"0.5 eV": 39, "0.75 eV": 38, "1 eV": 41, "1.25 eV": 41, "1.5 eV": 36, "2 eV": 25, "3 eV": 17, "5 eV": 9.7}, "plasmonic_quality_−ε1/ε2_at_633_nm": 0.11, "colour_CIELAB": {"L*": 80, "a*": 0, "b*": 2, "C*": 2}, "sunlight_absorbed_by_an_opaque_piece_percent": 40, "daylight_through_a_10_nm_film_percent": 19, "width_of_hyperbolic_range_eV": 0.0, "absorption_of_a_small_sphere_in_water_um2_per_um3": {"400 to 700 nm": 13, "700 to 1350 nm": 3.6}, "mean_interband_ε2_from_800_to_2500_nm": 39}, "structure": {"cell": {"a": 5.046, "b": 5.122, "c": 7.284}, "sites": [["Sc", "4e", 0, 0.25, 0.6272], ["Fe", "4c", 0.25, 0.25, 0.25], ["Os", "4a", 0, 0, 0]], "relaxed_in": "r²SCAN", "starting_structure": "a calculated one from the Alexandria database"}, "ground_state": {"method": "r²SCAN", "program": "dft", "energy_above_hull_meV_per_atom": 0, "magnetic_order": "ferromagnetic"}, "notes_on_the_results": {"notes": ["The free electrons' plasma energy is 4.15 eV (3.5 along a, 5.0 along b and 3.7 along c). The plasmon is given for light polarised along b, where the crystal conducts best. That polarisation's ε₁ first rises through zero at 0.70 eV, but with an ε₂ of 43 that is too damped to count as a plasmon. The lowest zero that is sharp, or has little loss, is the plasmon at 18.45 eV.", "Up to 8 eV, the mean ε₂ of the transitions between bands has a local peak of 42 at 1.1 eV. For light polarised along b, the ε₂ of the transitions between bands is already over 1 at 0.3 eV, the lowest energy that is looked at, so no onset is given. A clear window, in which it stays under 1 just above the plasmon, is looked for only where the plasmon lies under 5 eV.", "At 633 nm, by axis, ε is 0.95 + 24i along a, −3.5 + 26i along b and −5.9 + 27i along c. Depending on the polarisation, it reflects 56% along a, 60% along b and 62% along c, a contrast of 6 points.", "The absorption of a small sphere of it in water has no strong, clear peak between 0.5 and 5 eV, but rises to 55 μm² per μm³ by 5 eV. The sphere's plasmon needs ε₁ near −3.5 and a small ε₂.", "From 1.15 eV to 2.33 eV, ε₁ is negative for one polarisation and positive for another, and that is the widest of several such stretches. But to count as hyperbolic it has to be larger in size than ε₂ in both, and no such range is 0.05 eV wide. Within that stretch it comes nearest at 2.16 eV, where ε is 3.0 + 24i along a, −3.0 + 24i along b and −3.5 + 23i along c."]}, "run_times": {"this_property": ["r²SCAN single point with independent-particle optics (6 atoms, 10×10×10 k-mesh, 105 bands, k·p interpolation between the k-points, spin-polarised): 2.2 min on 4 vCPUs (Intel Xeon)."]}}